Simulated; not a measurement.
{"formula": "K2TlCaCl6", "space_group": "P2_1/c", "property": "electric field gradients and quadrupole couplings", "method": {"name": "r²SCAN+rVV10", "program": "dft", "known_error": "In our tests on 74 crystals, none a known magnet or with a U, 83 quadrupole couplings lay typically 10% from the measured ones, but small ones can be far off, and in four salts with nearly degenerate d orbitals Fe's Mössbauer splittings were mostly 1.6 to 3 times too large."}, "notes": ["The gradients are for atoms at rest. Vzz is the tensor's principal value of largest size. A coupling is the size of eQVzz/h, for the isotope's tabulated quadrupole moment Q (Stone, IAEA, INDC(NDS)-0833, 2021). A site's number counts its element's sites in the structure's order.", "Spin–orbit coupling is left out, which can move the gradients at and beside Tl. In our tests it moved some heavy elements' by next to nothing, and Bi's in Bi₂Se₃ by over half.", "We haven't compared a gradient at Tl with measurement, so the known error doesn't cover it.", "The gradients are those of the magnetic state, whose order, uneven filling of the orbitals or slight distortion can give a site a gradient or an asymmetry that the structure's symmetry forbids. Where it makes a site's atoms differ, the largest is given. An NQR line leaves out the hyperfine field of that order, which would split it.", "The remaining notes are on the crystal's structure and ground state.", "r²SCAN+rVV10 can choose the wrong magnetic order, or give one to a crystal that really has none."], "caution": "The crystal's structure or ground state is in some doubt; see the notes after the results.", "values": {"sites": {"K": {"Vzz_1e21_V_per_m2": -0.91, "asymmetry": 0.58, "isotope": "39K", "quadrupole_coupling_size_MHz": 1.32, "highest_NQR_line_MHz": 0.697}, "Tl": {"Vzz_1e21_V_per_m2": 2.59, "asymmetry": 0.66}, "Ca": {"Vzz_1e21_V_per_m2": 0.39, "asymmetry": 0.22, "isotope": "43Ca", "quadrupole_coupling_size_MHz": 0.38, "highest_NQR_line_MHz": 0.081}, "Cl1": {"Vzz_1e21_V_per_m2": 7.9, "asymmetry": 0.05, "Vzz_axis": "towards a neighbouring Tl", "isotope": "35Cl", "quadrupole_coupling_size_MHz": 15.6, "highest_NQR_line_MHz": 7.81}, "Cl2": {"Vzz_1e21_V_per_m2": 7.93, "asymmetry": 0.06, "Vzz_axis": "towards a neighbouring Tl", "isotope": "35Cl", "quadrupole_coupling_size_MHz": 15.7, "highest_NQR_line_MHz": 7.84}, "Cl3": {"Vzz_1e21_V_per_m2": 8.24, "asymmetry": 0.24, "Vzz_axis": "towards a neighbouring Tl", "isotope": "35Cl", "quadrupole_coupling_size_MHz": 16.3, "highest_NQR_line_MHz": 8.22}}}, "structure": {"cell": {"a": 7.122, "b": 7.713, "c": 12.535, "beta": 123.95}, "sites": [["K", "4e", 0.2159, 0.0873, 0.7492], ["Tl", "2a", 0, 0, 0], ["Ca", "2d", 0.5, 0, 0.5], ["Cl", "4e", 0.1301, 0.1858, 0.4421], ["Cl", "4e", 0.2628, 0.6972, 0.4397], ["Cl", "4e", 0.3754, 0.0369, 0.2538]], "relaxed_in": "r²SCAN+rVV10", "starting_structure": "a calculated one from the Alexandria database"}, "ground_state": {"method": "r²SCAN+rVV10", "program": "dft", "energy_above_hull_meV_per_atom": 74, "magnetic_order": "antiferromagnetic"}, "notes_on_the_results": {"notes": ["By Löwdin's projections, Cl1's p orbital along the axis of Vzz holds 1.74 electrons, and the two across it 1.91 each on average; Cl2's p orbital along the axis of Vzz holds 1.74 electrons, and the two across it 1.91 each on average; Cl3's p orbital along the axis of Vzz holds 1.73 electrons, and the two across it 1.91 each on average. These counts move charge from anions to cations, so they compare only between sites with like neighbours, and to about 0.03 electron. In our tests an imbalance of under 0.2 electron followed the gradient poorly.", "The remaining notes are on the crystal's structure and ground state.", "The ground state's band edges weren't searched for again with spin–orbit coupling, so its gap with that may be too wide.", "In r²SCAN+rVV10, a gap as narrow as this crystal's is often half the real one, or less.", "By the formula's charges, its Tl has a partly filled s shell, so in the real crystal those ions may split into two valences, and have no moments. In our tests the lowest forms of BaBiO₃, SrBiO₃ and BiO₂ had two Bi sites and no moments."]}, "run_times": {"this_property": ["r²SCAN+rVV10 single point with electric field gradients (40 atoms, 36 k-points, spin-polarised): 73 s on 16 vCPUs (Intel Xeon).", "r²SCAN+rVV10 single point (40 atoms, 36 k-points, spin-polarised): 2.4 min on 16 vCPUs (Intel Xeon).", "Together these used 57 vCPU-minutes."]}}